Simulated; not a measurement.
{"formula": "AsPO4", "space_group": "Pnma", "property": "band gap under pressure", "method": {"name": "r²SCAN+rVV10, from cells of slightly less and more volume with the shape and atoms relaxed, at 0 K", "program": "our DFT code", "known_error": "In our tests of r²SCAN on nine mostly stiff crystals without moments, the gap's dE/d ln V was on average 1.0 eV from the measured one and its dE/dP 7 meV per GPa, though a soft crystal's error per GPa can be many times that."}, "notes": ["Its molecules, chains or layers are only weakly bound to one another, so the modulus, and any slope per GPa, is rough.", "The remaining notes are on the crystal's structure and ground state.", "The gap in r²SCAN+rVV10 is typically 20 to 30% too narrow, by our tests."], "caution": "Some of these results are doubtful; see the notes after them.", "structure": {"cell": {"a": 8.301, "b": 5.04, "c": 7.108}, "sites": [["As", "4c", 0.2494, 0.25, 0.1998], ["P", "4c", 0.0782, 0.25, 0.819], ["O", "4c", 0.2333, 0.25, 0.9457], ["O", "4c", 0.4208, 0.25, 0.5827], ["O", "8d", 0.0971, 0.0043, 0.6863]], "relaxed_in": "r²SCAN+rVV10", "starting_structure": "a measured one from the Crystallography Open Database"}, "values": {"gap_slope_with_pressure_meV_per_GPa": null, "gap_slope_with_log_volume_eV": null, "least_direct_gap_slope_with_log_volume_eV": null, "hydrostatic_bulk_modulus_GPa": 33.1}, "ground_state": {"method": "r²SCAN+rVV10", "program": "our DFT code", "energy_above_hull_meV_per_atom": 0, "band_gap_eV": 5.43, "magnetic_order": "none"}, "notes_on_the_results": {"notes": ["With 2% less and more volume (steps of 0.02 in ln V), and the shape and atoms relaxed, the pressure changes by +0.72 and −0.60 GPa, which is a bulk modulus of 33.1 GPa. Each 1% of volume changes a by 0.47%, b by −0.04% and c by 0.56%.", "The r²SCAN+rVV10 gap changes by −6 meV when squeezed and by −19 meV when stretched. Those make no single slope. The squeezed side alone gives a dE/d ln V of 0.30 eV and the stretched side −0.96, and neither counts as a result.", "The least direct gap changes by −28 meV when squeezed and by +20 meV when stretched. Those make no single slope. The squeezed side alone gives a dE/d ln V of 1.42 eV and the stretched side 1.00, and neither counts as a result.", "The remaining notes are on the crystal's structure and ground state.", "An estimate puts this formula's other structure higher. It rests on a stored DFT result in VASP's r²SCAN+D4, shifted by a fit to the scale of our DFT code's r²SCAN+rVV10. Only the shift depends on a structure that a learned potential relaxed."]}, "run_times": {"this_property": ["Our DFT code, r²SCAN+rVV10 relaxation in a fixed cell, 6 runs (24 atoms, 144 k-points): from 11 s (1 step) to 27 s (6 steps) on 16 vCPUs (AMD EPYC), summing to 1.9 min.", "Our DFT code, r²SCAN+rVV10 single point with band energies, 3 runs (24 atoms, 36 k-points): from 8 s to 9 s (both of those: bands at 47 k-points) on 16 vCPUs (AMD EPYC), summing to 26 s.", "Together these used 38 vCPU-minutes."]}}